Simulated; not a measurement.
{"material": "amorphous SiO₂/largely crystalline HfO₂ with an oxide layer of 75% B and 25% Ti", "family": "dipole layers between amorphous silica and largely crystalline hafnia", "design": {"dopant": "B", "codopant": "Ti", "share": 25}, "added_cations_1e14_per_cm2": {"B": 5.44, "Ti": 1.81}, "method": "Learned potentials made this structure. NEP89 quenched the two films, and PET-MAD relaxed them, and then, with every mass set to 25 u, melted the middle of the stack at 5000 K, held it at 3200 K for 4.5 ps, cooled it to 1400 K in 9 ps and then to 100 K, and relaxed it. r²SCAN at 500 eV (PAW, Γ point, dipole correction) then relaxed it for up to 12 steps, towards 0.12 eV/Å. Atoms tagged 0 stayed where the potentials put them, and those tagged 2 moved as one body. The undoped stacks' and crystalline oxides' values were calculated beforehand in the DFT code, with the same PAW files. A threshold shift is the vacuum step of a blank, which is the same stack with a layer of HfO₂, less this stack's.", "check_against_measurements": "This method missed its check: for six elements, differences between mean shifts were 0.32 V off, where 0.25 was allowed and predicting no change gives 0.44. That supports a large change's direction, and not its size. The other quantities are unchecked. No measured shift was compared for B. Measured with Ti alone, in other stacks: about +0.25 V for 1 nm of its oxide (Maeng et al., Applied Physics Letters 96, 082905, 2010).", "limits": "There is no silicon channel, gate metal or fixed charge, and the layer was put at the interface by hand. The potentials have no explicit long-range electrostatics. PET-MAD's energies favour large dipoles more than r²SCAN's do, so it probably exaggerates differences between layers. The slab's free faces can set its gap. The melt's height is fixed by an assumed volume for each oxide, which the added thickness mostly repeats.", "note": "This is one small glass. Its step scatters from glass to glass by 0.6 to 1.2 V, depending on the layer, so only the mean of many is a prediction. A state's shares are as the DFT code divides it among the atoms, and another division would give other shares.", "zero_of_the_shifts": "The blank only adds HfO₂ to HfO₂, which should shift nothing, yet its vacuum step lies 0.26 ± 0.05 V from that of the stack with no layer, for an unknown cause. So the zero of these shifts is unsure by about that much, and those from the blank were mostly more negative than the measured ones. This layer's mean shift is negative from the blank and positive from the stack with no layer, so the calculation doesn't show which way it moves a threshold.", "threshold_shift_of_all_cells_V": {"mean": -0.088, "standard_error": 0.072, "cells": 128, "mean_from_the_stack_with_no_layer": 0.177}, "r2SCAN": {"vacuum_step_hafnia_less_silica_eV": -0.78, "slab_gap_eV": 3.624, "highest_filled_state_shares": {"Si": 0.0, "O": 0.95, "Hf": 0.05, "B": 0.0, "Ti": 0.0}, "lowest_empty_state_shares": {"Si": 0.01, "O": 0.21, "Hf": 0.0, "B": 0.04, "Ti": 0.74}, "threshold_shift_V": -0.998, "largest_force_left_eV_per_angstrom": 0.088, "dopants": {"B": {"effective_coordination_number": 2.97, "oxygen_bond_angstrom": 1.362, "share_of_its_oxygens_on_Si": 0.4, "share_of_its_oxygens_on_Hf": 0.13}, "Ti": {"effective_coordination_number": 3.87, "oxygen_bond_angstrom": 1.811, "share_of_its_oxygens_on_Si": 0.25, "share_of_its_oxygens_on_Hf": 0.12}}, "Si_O_Si_bridges": 43, "oxygens_on_one_Si": 10, "O_O_bonds": 0}, "structure_from_the_learned_potentials": {"cell_angstrom": [10.5, 10.5, 29.0], "elements": "Si O O Si O O O O O O O O O O Si O O O O Si O Si O Si O O O Si O O Si O Si Si O O O O O Si O O Si Si Si Si Si O O O O O O Si Si O O O Si Si Si Si O O O O O O Si Si O O O O O Hf O O Hf Hf O O O Hf Hf O Hf O Hf O O Hf O O O O O O O O O O Hf Hf O Hf O Hf Hf Hf O O Hf O O O O O O O O Hf O O O O O O Hf O O Hf O Hf Hf O Hf O Hf Hf Hf O O O O B O B O B B O O O O O O Ti O O Ti O B O B", "tags": "011000001100101101111111010100100110011011101011111001101100001100000110122221121212221222111222221221211121111121112211121121211222111122212122111111111111111111111", "positions_angstrom": [[5.218, 5.362, 8.097], [1.703, 4.109, 12.746], [8.047, 3.8, 9.429], [4.324, 3.213, 6.208], [1.137, 1.319, 6.024], [6.629, 0.207, 6.227], [0.399, 10.289, 8.178], [4.559, 6.758, 7.538], [1.618, 5.596, 9.065], [3.421, 2.374, 12.308], [2.836, 3.386, 5.566], [2.194, 7.564, 6.754], [0.922, 8.098, 9.931], [7.838, 1.337, 8.344], [1.581, 3.933, 9.125], [9.672, 6.015, 10.06], [4.456, 1.588, 6.337], [9.117, 9.234, 9.974], [6.176, 6.536, 11.751], [9.214, 1.452, 12.309], [5.415, 5.243, 9.689], [4.449, 9.774, 9.536], [3.796, 0.234, 10.665], [6.416, 2.207, 12.063], [0.028, 6.51, 5.606], [9.437, 10.346, 12.381], [10.154, 7.907, 7.759], [0.75, 6.503, 10.158], [5.563, 3.87, 5.332], [4.366, 4.037, 7.631], [2.943, 3.785, 11.785], [4.326, 9.26, 6.386], [7.028, 4.199, 6.034], [9.37, 4.692, 9.16], [9.439, 7.743, 12.227], [3.38, 8.829, 8.75], [7.637, 2.713, 6.242], [5.391, 8.668, 10.262], [5.416, 1.066, 12.65], [1.472, 2.885, 6.303], [3.963, 5.037, 11.876], [7.254, 8.994, 11.932], [5.914, 8.14, 11.694], [0.607, 7.782, 6.436], [5.902, 6.944, 16.124], [0.201, 0.11, 6.557], [8.825, 9.087, 11.582], [6.157, 3.828, 12.014], [2.914, 0.019, 13.124], [10.188, 2.205, 13.339], [4.808, 8.503, 12.827], [1.792, 2.91, 7.894], [9.182, 0.542, 6.246], [5.476, 5.141, 11.311], [7.958, 2.18, 9.702], [9.522, 5.233, 7.655], [6.59, 1.844, 10.49], [2.626, 3.498, 10.237], [10.381, 8.952, 8.991], [7.81, 1.194, 6.742], [5.103, 0.162, 6.779], [3.623, 8.076, 7.325], [0.049, 3.65, 9.547], [9.172, 1.763, 10.706], [5.194, 0.178, 8.386], [0.514, 9.245, 5.722], [6.644, 5.122, 7.329], [0.252, 3.848, 5.83], [9.777, 5.136, 6.068], [3.879, 0.853, 12.163], [10.338, 5.263, 13.364], [8.309, 4.967, 5.346], [7.288, 9.869, 19.934], [5.461, 8.438, 21.843], [5.462, 5.719, 21.658], [1.964, 6.973, 23.24], [1.964, 5.72, 21.658], [7.172, 1.918, 19.838], [8.977, 6.025, 19.512], [5.459, 1.718, 23.232], [8.652, 10.215, 17.757], [3.709, 0.425, 23.597], [3.716, 9.809, 20.005], [7.21, 9.556, 22.129], [0.212, 4.311, 22.146], [1.958, 3.193, 21.85], [7.194, 3.362, 18.378], [7.208, 2.865, 23.666], [8.958, 1.718, 23.234], [8.961, 3.196, 21.853], [7.762, 1.933, 12.901], [3.71, 3.244, 18.43], [0.223, 1.856, 19.705], [7.21, 8.12, 23.662], [1.954, 0.469, 21.645], [8.965, 5.724, 21.665], [8.958, 0.471, 21.646], [1.963, 8.44, 21.842], [8.911, 4.71, 18.05], [0.209, 2.864, 23.668], [5.459, 0.467, 21.644], [0.286, 7.078, 19.842], [3.711, 4.308, 22.139], [1.966, 0.742, 19.504], [0.221, 4.58, 19.942], [1.964, 5.904, 19.52], [3.713, 8.121, 23.661], [0.379, 8.492, 18.379], [5.405, 5.909, 19.534], [0.249, 3.334, 18.196], [3.748, 7.105, 19.786], [7.034, 8.076, 16.26], [5.462, 6.972, 23.241], [7.992, 3.758, 15.293], [5.057, 7.096, 17.545], [5.459, 2.069, 17.967], [7.208, 0.423, 23.601], [3.714, 5.676, 23.613], [9.08, 7.61, 18.124], [2.043, 4.562, 18.036], [3.732, 1.823, 19.854], [3.712, 9.556, 22.125], [7.06, 7.092, 19.488], [1.981, 7.332, 17.96], [7.212, 5.677, 23.619], [2.06, 9.819, 18.056], [8.962, 8.442, 21.851], [0.133, 9.835, 19.887], [8.919, 0.852, 19.551], [5.462, 3.192, 21.847], [0.219, 5.677, 23.622], [1.958, 1.718, 23.233], [7.203, 4.607, 20.012], [5.476, 0.687, 19.501], [7.26, 8.627, 18.181], [8.903, 2.249, 18.046], [0.213, 9.558, 22.127], [0.206, 0.423, 23.602], [8.964, 6.975, 23.247], [3.668, 8.552, 18.38], [7.211, 4.31, 22.144], [3.677, 4.549, 20.035], [3.709, 2.866, 23.662], [0.216, 8.121, 23.661], [10.464, 7.72, 14.894], [0.351, 8.97, 15.187], [9.028, 0.856, 15.636], [7.498, 5.02, 15.195], [7.939, 5.971, 14.297], [2.457, 9.645, 14.034], [0.935, 5.189, 12.578], [1.171, 9.756, 14.463], [2.031, 2.098, 17.976], [6.489, 5.419, 16.033], [5.391, 4.498, 18.156], [10.33, 9.482, 16.393], [5.006, 7.164, 14.796], [9.451, 2.59, 15.023], [0.135, 3.198, 16.11], [5.416, 9.679, 18.088], [9.442, 6.754, 13.727], [1.268, 6.147, 11.646], [9.296, 10.429, 16.539], [3.245, 8.671, 14.602], [4.384, 8.117, 14.066]]}, "structure_after_r2SCAN": {"cell_angstrom": [10.5, 10.5, 29.0], "elements": "Si O O Si O O O O O O O O O O Si O O O O Si O Si O Si O O O Si O O Si O Si Si O O O O O Si O O Si Si Si Si Si O O O O O O Si Si O O O Si Si Si Si O O O O O O Si Si O O O O O Hf O O Hf Hf O O O Hf Hf O Hf O Hf O O Hf O O O O O O O O O O Hf Hf O Hf O Hf Hf Hf O O Hf O O O O O O O O Hf O O O O O O Hf O O Hf O Hf Hf O Hf O Hf Hf Hf O O O O B O B O B B O O O O O O Ti O O Ti O B O B", "tags": "011000001100101101111111010100100110011011101011111001101100001100000110122221121212221222111222221221211121111121112211121121211222111122212122111111111111111111111", "positions_angstrom": [[5.218, 5.362, 8.097], [1.713, 4.133, 12.721], [8.048, 3.814, 9.416], [4.324, 3.213, 6.208], [1.137, 1.319, 6.024], [6.629, 0.207, 6.227], [0.399, 10.289, 8.178], [4.559, 6.758, 7.538], [1.611, 5.607, 9.05], [3.491, 2.431, 12.26], [2.836, 3.386, 5.566], [2.194, 7.564, 6.754], [0.933, 8.105, 9.916], [7.838, 1.337, 8.344], [1.579, 3.946, 9.115], [9.679, 6.025, 10.066], [4.456, 1.588, 6.337], [9.141, 9.264, 9.993], [6.18, 6.576, 11.756], [9.224, 1.529, 12.322], [5.424, 5.27, 9.685], [4.455, 9.776, 9.533], [3.809, 0.249, 10.654], [6.421, 2.259, 12.058], [0.028, 6.51, 5.606], [9.445, 10.42, 12.412], [10.154, 7.907, 7.759], [0.757, 6.512, 10.157], [5.563, 3.87, 5.332], [4.366, 4.037, 7.631], [2.957, 3.826, 11.759], [4.326, 9.26, 6.386], [7.028, 4.199, 6.034], [9.374, 4.702, 9.164], [9.554, 7.832, 12.244], [3.38, 8.829, 8.75], [7.637, 2.713, 6.242], [5.424, 8.695, 10.258], [5.446, 1.095, 12.642], [1.472, 2.885, 6.303], [3.963, 5.088, 11.857], [7.299, 9.002, 11.949], [5.94, 8.182, 11.7], [0.607, 7.782, 6.436], [5.894, 7.162, 16.159], [0.201, 0.11, 6.557], [8.866, 9.144, 11.607], [6.168, 3.879, 12.001], [2.933, 0.105, 13.102], [10.194, 2.328, 13.315], [4.823, 8.586, 12.811], [1.792, 2.91, 7.894], [9.182, 0.542, 6.246], [5.479, 5.187, 11.308], [7.958, 2.195, 9.695], [9.522, 5.233, 7.655], [6.586, 1.884, 10.486], [2.637, 3.525, 10.216], [10.381, 8.952, 8.991], [7.81, 1.194, 6.742], [5.103, 0.162, 6.779], [3.623, 8.076, 7.325], [0.054, 3.659, 9.547], [9.168, 1.794, 10.708], [5.194, 0.178, 8.386], [0.514, 9.245, 5.722], [6.644, 5.122, 7.329], [0.252, 3.848, 5.83], [9.777, 5.136, 6.068], [3.917, 0.899, 12.135], [10.542, 5.468, 13.562], [8.309, 4.967, 5.346], [7.213, 10.154, 19.943], [5.38, 8.732, 21.853], [5.381, 6.012, 21.668], [1.883, 7.267, 23.25], [1.882, 6.013, 21.668], [7.087, 2.2, 19.855], [8.899, 6.296, 19.518], [5.378, 2.011, 23.242], [8.563, 10.496, 17.758], [3.628, 0.718, 23.606], [3.635, 10.094, 20.005], [7.129, 9.849, 22.139], [0.13, 4.604, 22.156], [1.877, 3.487, 21.86], [7.11, 3.629, 18.4], [7.127, 3.159, 23.676], [8.877, 2.012, 23.244], [8.88, 3.49, 21.863], [7.768, 2.005, 12.897], [3.63, 3.51, 18.439], [0.144, 2.141, 19.713], [7.129, 8.413, 23.672], [1.873, 0.763, 21.655], [8.884, 6.018, 21.675], [8.877, 0.765, 21.656], [1.882, 8.734, 21.852], [8.853, 4.988, 18.049], [0.128, 3.158, 23.678], [5.378, 0.761, 21.654], [0.21, 7.361, 19.868], [3.63, 4.602, 22.149], [1.889, 1.014, 19.514], [0.136, 4.864, 19.949], [1.886, 6.178, 19.528], [3.631, 8.415, 23.671], [0.301, 8.761, 18.418], [5.324, 6.181, 19.542], [0.17, 3.598, 18.214], [3.677, 7.388, 19.79], [6.953, 8.36, 16.281], [5.381, 7.265, 23.251], [8.034, 4.027, 15.192], [4.975, 7.323, 17.525], [5.386, 2.328, 17.98], [7.127, 0.717, 23.611], [3.633, 5.97, 23.623], [9.005, 7.881, 18.142], [1.952, 4.829, 18.051], [3.656, 2.108, 19.866], [3.631, 9.85, 22.135], [6.971, 7.37, 19.486], [1.896, 7.598, 17.975], [7.131, 5.97, 23.629], [1.981, 10.083, 18.076], [8.881, 8.736, 21.861], [0.047, 10.126, 19.9], [8.838, 1.135, 19.565], [5.38, 3.486, 21.857], [0.138, 5.971, 23.632], [1.877, 2.011, 23.243], [7.136, 4.893, 20.012], [5.394, 0.955, 19.512], [7.194, 8.908, 18.202], [8.819, 2.523, 18.057], [0.132, 9.852, 22.137], [0.125, 0.717, 23.612], [8.883, 7.268, 23.257], [3.592, 8.819, 18.382], [7.13, 4.604, 22.154], [3.598, 4.832, 20.034], [3.628, 3.159, 23.672], [0.135, 8.414, 23.671], [10.68, 8.061, 14.884], [0.46, 9.31, 15.29], [8.933, 1.098, 15.617], [7.6, 5.307, 15.248], [8.113, 6.314, 14.45], [2.583, 9.863, 14.16], [1.003, 5.268, 12.634], [1.389, 10.122, 14.762], [1.958, 2.359, 17.99], [6.582, 5.671, 16.098], [5.316, 4.766, 18.16], [10.25, 9.758, 16.415], [5.061, 7.264, 14.77], [9.444, 2.799, 14.998], [0.105, 3.38, 16.113], [5.341, 9.932, 18.11], [9.642, 6.99, 13.831], [1.289, 6.179, 11.64], [9.209, 10.694, 16.543], [3.385, 8.886, 14.692], [4.446, 8.25, 14.08]]}, "run_times": ["melt and quench of 2 cells with the learned potential PET-MAD, 64 runs (165 atoms): 2,406 to 5,073 s each on 4 vCPUs (AMD EPYC, Intel Xeon).", "r²SCAN relaxation, 128 runs (165 atoms): 118 to 1,093 s each on 16 vCPUs (AMD EPYC, Intel Xeon).", "HSE06 single point, 4 runs (165 atoms): 463 to 652 s each on 16 vCPUs (AMD EPYC, Intel Xeon)."]}